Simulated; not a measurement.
{"formula": "Ti2Fe2CoIrGa2", "space_group": "P-4m2", "property": "a calculation that gave no result", "of": {"calculation": "a calculation of field gradients", "settings": {"element": "Ir", "spin_orbit": false}}, "method": {"name": "a calculation of field gradients, for the crystal as relaxed in r²SCAN", "program": "dft"}, "notes": ["The remaining notes are on the crystal's structure and ground state.", "r²SCAN puts the magnetic metals Cr, Fe and Co too low in energy beside many of their compounds, so one that has been made can seem unstable, most of all where that element is among its competing phases."], "caution": "The crystal's structure or ground state is in some doubt; see the notes after the results.", "structure": {"cell": {"a": 4.144, "c": 5.874}, "sites": [["Ti", "2g", 0, 0.5, 0.2433], ["Fe", "1a", 0, 0, 0], ["Fe", "1c", 0.5, 0.5, 0.5], ["Co", "1b", 0.5, 0.5, 0], ["Ir", "1d", 0, 0, 0.5], ["Ga", "2g", 0, 0.5, 0.7595]], "relaxed_in": "r²SCAN", "starting_structure": "a calculated one from the Open Quantum Materials Database"}, "ground_state": {"method": "r²SCAN", "program": "dft", "energy_above_hull_meV_per_atom": 60, "magnetic_order": "antiferromagnetic"}, "notes_on_the_results": {"notes": ["The electrons settled in another state when they were calculated again.", "The remaining notes are on the crystal's structure and ground state.", "DFT often gives a metal weak moments that the real one lacks, so this one's may not be real."]}, "run_times": {"this_calculation": ["r²SCAN single point with electric field gradients, 5 runs (16 atoms, spin-polarised, 800 eV cutoff): from 5.6 min (432 k-points) to 11 min (960 k-points) on 16 vCPUs (AMD EPYC), summing to 39 min."]}}